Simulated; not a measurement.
{"formula": "Pt15CuZn4", "space_group": "P4/mmm", "property": "relaxed structure and formation energy", "method": {"name": "r²SCAN", "program": "our DFT code", "known_error": "On alloys and other crystals with few anions or none in our tests, it missed measured formation enthalpies by 0.05 eV per atom and volumes by 1.5% on average. Its competing phases and elements may have used any of our builds. Put on one zero, their energies agreed within 0.13 meV per atom in nine of ten, but about one magnetic run in fifty ended in another state."}, "notes": ["A learned potential took the relaxation's first steps, and DFT finished it. No distortion of lower symmetry was looked for, except any that an order of spins or orbitals brings, so the crystal may be unstable against one.", "The values with spin–orbit coupling rest on a further run, with no atom moved. All the others leave it out. In our tests on six compounds, our DFT code and VASP differed by 0.01 eV per atom on average in the coupling's effect on the formation energy.", "The hull is built from a list of measured and predicted phases of these elements, in the same method. Most of those were relaxed by a learned potential and then loosely by DFT, which in a few left the potential's cell as it was.", "In our tests the cohesive energies of 22 transition metals missed by 0.4 eV per atom on average, and a compound carries its elements' errors in proportion.", "The states at the Fermi level are averaged over about 0.1 eV.", "A label such as Pt1 counts that element's sites, in the structure's order.", "The formation energy is relative to fcc Pt, fcc Cu and hcp Zn.", "Our list of phases has no other structure of this formula, so none was compared."], "structure": {"cell": {"a": 3.892, "c": 19.412}, "sites": [["Pt", "1a", 0, 0, 0], ["Pt", "2e", 0, 0.5, 0.5], ["Pt", "2g", 0, 0, 0.1988], ["Pt", "2g", 0, 0, 0.3994], ["Pt", "4i", 0, 0.5, 0.0988], ["Pt", "4i", 0, 0.5, 0.2993], ["Cu", "1c", 0.5, 0.5, 0], ["Zn", "2h", 0.5, 0.5, 0.1993], ["Zn", "2h", 0.5, 0.5, 0.4]], "relaxed_in": "r²SCAN", "before_relaxation": {"source": "a calculated one from the Alexandria database", "space_group": "P4/mmm", "cell": {"a": 3.921, "c": 19.73}, "sites": [["Pt", "1a", 0, 0, 0], ["Pt", "2e", 0, 0.5, 0.5], ["Pt", "2g", 0, 0, 0.1986], ["Pt", "2g", 0, 0, 0.3993], ["Pt", "4i", 0, 0.5, 0.0986], ["Pt", "4i", 0, 0.5, 0.2991], ["Cu", "1c", 0.5, 0.5, 0], ["Zn", "2h", 0.5, 0.5, 0.1991], ["Zn", "2h", 0.5, 0.5, 0.3999]]}}, "values": {"formation_energy_eV_per_atom": -0.32, "energy_above_hull_meV_per_atom": 0, "cohesive_energy_eV_per_atom": 5.07, "band_gap_eV": 0.0, "states_at_fermi_level_per_eV_per_atom": 0.82, "unenhanced_sommerfeld_coefficient_mJ_per_K2_per_mol_of_atoms": 1.93, "density_g_per_cm3": 18.36, "volume_Å3_per_atom": 14.71, "magnetic_order": "none", "formation_energy_with_spin_orbit_eV_per_atom": -0.296, "band_gap_with_spin_orbit_eV": 0.0, "states_at_fermi_level_with_spin_orbit_per_eV_per_atom": 0.85, "dimensions_of_bonding": 3, "is_polar": false, "nearest_neighbours_Å": {"Pt–Cu": 2.73, "Pt–Pt": 2.73, "Pt–Zn": 2.75}, "neighbours": {"Pt1": "8 Pt at 2.73 Å and 4 Cu at 2.75 Å [cuboctahedron]", "Pt2, Pt3, Pt4 and Pt6": "4 Zn at 2.75 to 2.76 Å and 8 Pt at 2.75 to 2.76 Å [cuboctahedron]", "Pt5": "8 Pt (2 at 2.73 and 6 at 2.75 Å), 2 Cu at 2.73 Å and 2 Zn at 2.75 Å [cuboctahedron]", "Cu": "12 Pt (8 at 2.73 and 4 at 2.75 Å) [cuboctahedron]", "Zn1 and Zn2": "12 Pt at 2.75 to 2.76 Å [cuboctahedron]"}, "shortest_distances_of_other_pairs_Å": {"Cu–Zn": 3.87, "Zn–Zn": 3.88, "Cu–Cu": 3.89}, "lowest_mixture_of_other_formulas": [{"formula": "Pt12CuZn3", "space_group": "P4/mmm", "share_of_atoms": 0.8, "formation_energy_eV_per_atom": -0.309, "structure_is_from": "Alexandria"}, {"formula": "Pt3Zn", "space_group": "Pm-3m", "share_of_atoms": 0.2, "formation_energy_eV_per_atom": -0.364, "structure_is_from": "the Materials Project"}], "energy_above_that_mixture_meV_per_atom": 0}, "notes_on_the_results": {"notes": ["The relaxed crystal is itself among the listed phases, one from Alexandria.", "No lower state came from starting with parallel or opposed spins."]}, "run_times": {"relaxation_and_ground_state": ["The learned potential PET-MAD, first guess at the structure, which DFT may not use (20 atoms): 13 s on 4 vCPUs (AMD EPYC).", "Our DFT code, r²SCAN single point, 2 runs (20 atoms): 28 s (36 k-points, spin-polarised) and 47 s (128 k-points, light settings) on 4 vCPUs (Intel Xeon).", "Our DFT code, r²SCAN single point, 13 runs (20 atoms): from 11 s to 85 s (both of those: 128 k-points, spin-polarised, light settings) on 16 vCPUs, summing to 5.1 min.", "Our DFT code, r²SCAN relaxation, 2 runs (20 atoms, 4 steps): 19 s (128 k-points) and 28 s (864 k-points) on 16 vCPUs.", "Our DFT code, r²SCAN single point with band energies (20 atoms, 144 k-points, bands at 111 k-points): 47 s on 16 vCPUs (Intel Xeon).", "Our DFT code, r²SCAN single point with density of states (20 atoms, 98 k-points, 784-point k-mesh for the density of states): 27 s on 16 vCPUs (Intel Xeon).", "Our DFT code, r²SCAN+SOC single point with density of states (20 atoms, 98 k-points, 784-point k-mesh for the density of states): 1.7 min on 16 vCPUs (Intel Xeon).", "Together these used 2.5 vCPU-hours."]}}